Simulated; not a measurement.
{"formula": "ZrTi2Cu2Zn2", "space_group": "C2/m", "property": "a calculation that gave no result", "of": {"calculation": "magnetocrystalline anisotropy", "settings": {"functional": "r2SCAN", "self-consistent": false}}, "method": {"name": "magnetocrystalline anisotropy, for the crystal as relaxed in r²SCAN", "program": "dft"}, "notes": ["The remaining notes are on the crystal's structure and ground state.", "r²SCAN can give a metal moments that are too large, or that the real one lacks, and can choose the wrong order."], "caution": "The crystal's structure or ground state is in some doubt; see the notes after the results.", "structure": {"cell": {"a": 9.024, "b": 4.247, "c": 5.629, "beta": 93.61}, "sites": [["Zr", "2a", 0, 0, 0], ["Ti", "4i", 0.3937, 0, 0.3102], ["Cu", "4i", 0.1262, 0, 0.4436], ["Zn", "4i", 0.3051, 0, 0.8107]], "relaxed_in": "r²SCAN", "starting_structure": "a calculated one from the Alexandria database"}, "ground_state": {"method": "r²SCAN", "program": "dft", "energy_above_hull_meV_per_atom": 96, "magnetic_order": "antiferromagnetic", "kind_of_order_is_decided_in_this_method": false}, "notes_on_the_results": {"notes": ["The anisotropy is not settled, since the spins' response to spin–orbit coupling could not be solved.", "The remaining notes are on the crystal's structure and ground state.", "The magnetic order is undecided, since the lowest states are too close to rank with confidence."]}, "run_times": {"this_calculation": ["r²SCAN single point with force-theorem magnetic anisotropy, stopped by an error (14 atoms, 192 k-points, spin-polarised): 94 s on 16 vCPUs (Intel Xeon)."]}}